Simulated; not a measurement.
{"formula": "Y6Au5Sn", "space_group": "Cmmm", "property": "relaxed structure and formation energy", "method": {"name": "r²SCAN", "program": "our DFT code", "known_error": "On alloys and other crystals with few anions or none in our tests, it missed measured formation enthalpies by 0.05 eV per atom and volumes by 1.5% on average. Its competing phases and elements may have used any of our builds. Put on one zero, their energies agreed within 0.13 meV per atom in nine of ten, but about one magnetic run in fifty ended in another state."}, "notes": ["A learned potential took the relaxation's first steps, and DFT finished it. No distortion of lower symmetry was looked for, except any that an order of spins or orbitals brings, so the crystal may be unstable against one.", "The values with spin–orbit coupling rest on a further run, with no atom moved. All the others leave it out. In our tests on six compounds, our DFT code and VASP differed by 0.01 eV per atom on average in the coupling's effect on the formation energy.", "The hull is built from a list of measured and predicted phases of these elements, in the same method. Most of those were relaxed by a learned potential and then loosely by DFT, which in a few left the potential's cell as it was.", "In our tests the cohesive energies of 22 transition metals missed by 0.4 eV per atom on average, and a compound carries its elements' errors in proportion.", "The states at the Fermi level are averaged over about 0.1 eV.", "A label such as Y1 counts that element's sites, in the structure's order.", "The formation energy is relative to hcp Y (ferromagnetic in r²SCAN, unlike the real metal; the moments lower that metal by about 40 meV per Y atom), fcc Au and grey Sn.", "Our list of phases has no other structure of this formula, so none was compared.", "r²SCAN puts grey tin, the reference for Sn, about 0.1 eV per atom too far below white tin, the metal (against the real difference in Mehl et al., arXiv:2010.07168). So a metal's formation energy can be about 0.1 eV too high for each Sn atom, as our fit to measured intermetallics also finds, with a wide scatter. That changes its energy above the hull only where elemental Sn is a competing phase."], "structure": {"cell": {"a": 5.1, "b": 15.34, "c": 7.268}, "sites": [["Y", "4k", 0, 0, 0.2412], ["Y", "8n", 0, 0.3295, 0.2457], ["Au", "2b", 0.5, 0, 0], ["Au", "4i", 0, 0.1659, 0], ["Au", "4j", 0, 0.1636, 0.5], ["Sn", "2c", 0.5, 0, 0.5]], "relaxed_in": "r²SCAN", "before_relaxation": {"source": "a calculated one from the Alexandria database", "space_group": "Cmmm", "cell": {"a": 5.129, "b": 15.411, "c": 7.307}, "sites": [["Y", "4k", 0, 0, 0.2409], ["Y", "8n", 0, 0.3301, 0.246], ["Au", "2b", 0.5, 0, 0], ["Au", "4i", 0, 0.167, 0], ["Au", "4j", 0, 0.1618, 0.5], ["Sn", "2c", 0.5, 0, 0.5]]}}, "values": {"formation_energy_eV_per_atom": -0.883, "energy_above_hull_meV_per_atom": 65, "cohesive_energy_eV_per_atom": 4.64, "band_gap_eV": 0.0, "states_at_fermi_level_per_eV_per_atom": 0.55, "unenhanced_sommerfeld_coefficient_mJ_per_K2_per_mol_of_atoms": 1.29, "density_g_per_cm3": 9.56, "volume_Å3_per_atom": 23.69, "magnetic_order": "none", "formation_energy_with_spin_orbit_eV_per_atom": -0.903, "band_gap_with_spin_orbit_eV": 0.0, "states_at_fermi_level_with_spin_orbit_per_eV_per_atom": 0.55, "dimensions_of_bonding": 3, "is_polar": false, "nearest_neighbours_Å": {"Y–Au": 3.08, "Y–Sn": 3.17}, "neighbours": {"Y1": "6 Au (4 at 3.09 and 2 at 3.14 Å), 2 Sn at 3.17 Å and 6 Y (1 at 3.51, 4 at 3.65 and 1 at 3.76 Å)", "Y2": "7 Au at 3.08 to 3.17 Å, 1 Sn at 3.20 Å and 6 Y at 3.53 to 3.70 Å", "Au1": "8 Y (4 at 3.09 and 4 at 3.17 Å), 4 Au at 3.60 Å and 2 Sn at 3.63 Å", "Au2": "8 Y (2 at 3.08, 2 at 3.09 and 4 at 3.11 Å) and 6 Au (2 at 3.60 and 4 at 3.63 Å)", "Au3": "8 Y (4 at 3.14 and 4 at 3.15 Å) and 2 Sn at 3.58 Å", "Sn": "8 Y (4 at 3.17 and 4 at 3.20 Å) and 6 Au (4 at 3.58 and 2 at 3.63 Å)"}, "lowest_mixture_of_other_formulas": [{"formula": "YAu", "space_group": "Cmcm", "share_of_atoms": 0.8, "formation_energy_eV_per_atom": -0.957, "structure_is_from": "the Materials Project"}, {"formula": "Y5Sn4", "space_group": "Pnma", "share_of_atoms": 0.15, "formation_energy_eV_per_atom": -0.891, "structure_is_from": "the Materials Project"}, {"formula": "YAuSn", "space_group": "F-43m", "share_of_atoms": 0.05, "formation_energy_eV_per_atom": -0.963, "structure_is_by_analogy": true}], "energy_above_that_mixture_meV_per_atom": 65}, "notes_on_the_results": {"notes": ["The YAuSn in the mixture lies 51 meV per atom below a measured form, which is in space group P6_3mc (COD 1510305).", "No lower state came from starting with parallel spins."]}, "run_times": {"relaxation_and_ground_state": ["The learned potential PET-MAD, first guess at the structure, which DFT may not use (12 atoms): 13 s on 4 vCPUs (Intel Xeon).", "Our DFT code, r²SCAN single point, 2 runs (12 atoms): 13 s (144 k-points, light settings) and 25 s (48 k-points, spin-polarised) on 4 vCPUs (AMD EPYC).", "Our DFT code, r²SCAN single point, 3 runs (12 atoms): from 8 s (144 k-points, spin-polarised, light settings) to 13 s (320 k-points) on 16 vCPUs, summing to 33 s.", "Our DFT code, r²SCAN relaxation, 2 runs (12 atoms): 12 s (144 k-points, 5 steps) and 22 s (320 k-points, 4 steps) on 16 vCPUs.", "Our DFT code, r²SCAN single point with band energies (12 atoms, 160 k-points, bands at 152 k-points): 23 s on 16 vCPUs (AMD EPYC).", "Our DFT code, r²SCAN single point with density of states (12 atoms, 72 k-points, 576-point k-mesh for the density of states): 16 s on 16 vCPUs (Intel Xeon).", "Our DFT code, r²SCAN+SOC single point with density of states (12 atoms, 72 k-points, 576-point k-mesh for the density of states): 40 s on 16 vCPUs (AMD EPYC).", "Together these used 42 vCPU-minutes."]}}